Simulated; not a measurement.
{"formula": "RbPH", "space_group": "P1", "property": "relaxed structure and formation energy", "method": {"name": "r²SCAN+rVV10", "program": "dft"}, "notes": ["A learned potential took the relaxation's first steps, and DFT finished it. No distortion of lower symmetry was looked for, except any that an order of spins or orbitals brings, so the crystal may be unstable against one.", "The hull is built from a list of measured and predicted phases of these elements, in the same method. Most of those were relaxed by a learned potential and then loosely by DFT, which in a few left the potential's cell as it was.", "The formation energy leaves out zero-point energy, which matters with so much hydrogen.", "A label such as Rb1 counts that element's sites, in the structure's order.", "The formation energy is relative to bcc Rb, black P (measured enthalpies usually start from red P or else from white P, which lies higher) and H₂ molecules.", "Our list of phases has no other structure of this formula, so none was compared.", "The gap in r²SCAN+rVV10 is typically 20 to 30% too narrow, by our tests."], "values": {"formation_energy_eV_per_atom": -0.4, "energy_above_hull_meV_per_atom": 23, "cohesive_energy_eV_per_atom": 2.64, "band_gap_eV": 2.02, "gap_is_direct": false, "least_direct_gap_eV": 2.17, "density_g_per_cm3": 2.34, "volume_Å3_per_atom": 27.73, "magnetic_order": "none", "dimensions_of_bonding": 3, "is_polar": true, "nearest_neighbours_Å": {"P–H": 1.44, "Rb–H": 2.74}, "neighbours": {"Rb1": "3 H (1 at 2.74, 1 at 2.98 and 1 at 3.28 Å) and 6 P at 3.38 to 3.55 Å", "Rb2": "3 H (1 at 2.86, 1 at 2.92 and 1 at 3.03 Å) and 5 P at 3.39 to 3.49 Å [1 more P at 3.67 Å]", "P1": "1 H at 1.44 Å, 1 P at 2.18 Å and 6 Rb at 3.43 to 3.55 Å", "P2": "1 H at 1.46 Å, 1 P at 2.18 Å and 5 Rb at 3.38 to 3.53 Å", "H1": "1 P at 1.44 Å and 3 Rb (1 at 2.74, 1 at 2.86 and 1 at 3.03 Å)", "H2": "1 P at 1.46 Å and 3 Rb (1 at 2.92, 1 at 2.98 and 1 at 3.28 Å)"}, "lowest_mixture_of_other_formulas": [{"formula": "RbPH2", "space_group": "C2/c", "share_of_atoms": 0.571, "formation_energy_eV_per_atom": -0.359, "structure_is_from": "Alexandria"}, {"formula": "Rb2P3", "space_group": "Fmmm", "share_of_atoms": 0.238, "formation_energy_eV_per_atom": -0.567, "structure_is_from": "the Materials Project"}, {"formula": "Rb2PH", "space_group": "Pnma", "share_of_atoms": 0.191, "formation_energy_eV_per_atom": -0.44, "structure_is_by_analogy": true}], "energy_above_that_mixture_meV_per_atom": 23}, "structure": {"cell": {"a": 5.199, "b": 6.235, "c": 6.138, "alpha": 88.7, "beta": 68.26, "gamma": 65.68}, "sites": [["Rb", "1a", 0, 0, 0], ["Rb", "1a", 0.0417, 0.502, 0.4567], ["P", "1a", 0.3843, 0.8814, 0.3725], ["P", "1a", 0.6851, 0.6126, 0.0565], ["H", "1a", 0.3984, 0.738, 0.5597], ["H", "1a", 0.4841, 0.5311, 0.0072]], "relaxed_in": "r²SCAN+rVV10", "before_relaxation": {"source": "a calculated one from the Alexandria database", "space_group": "P1", "cell": {"a": 5.284, "b": 6.278, "c": 6.322, "alpha": 89.76, "beta": 67.99, "gamma": 66.04}, "sites": [["Rb", "1a", 0, 0, 0], ["Rb", "1a", 0.0261, 0.5159, 0.4527], ["P", "1a", 0.3832, 0.8917, 0.3556], ["P", "1a", 0.6839, 0.6103, 0.0505], ["H", "1a", 0.3828, 0.7589, 0.545], ["H", "1a", 0.4821, 0.5291, 0.0065]]}}, "notes_on_the_results": {"notes": ["No moments survive from a start with parallel spins.", "The band gap is indirect, from the zone-boundary point k = (0, 0.5, −0.5) to a point near k = (0, 0.19, 0.25). The least direct gap lies at a point near k = (0.01, 0.21, 0.27). Here k is in the reciprocal axes of the conventional cell."], "on_the_method": {"known_error": "On compounds with a large volume per atom in our tests, it missed measured formation enthalpies by 0.06 eV per atom and volumes by 1.7% on average. Its competing phases and elements may have used any of our builds. Put on one zero, their energies agreed within 0.13 meV per atom in nine of ten, but about one magnetic run in fifty ended in another state."}}, "run_times": {"relaxation_and_ground_state": ["The learned potential PET-MAD, first guess at the structure, which DFT may not use (6 atoms): 18 s on 4 vCPUs (Intel Xeon).", "r²SCAN+rVV10 single point (6 atoms, 60 k-points, spin-polarised): 10 s on 4 vCPUs (AMD EPYC).", "r²SCAN+rVV10 single point (6 atoms, 245 k-points): 11 s on 16 vCPUs (Intel Xeon).", "r²SCAN+rVV10 relaxation (6 atoms, 60 k-points, 8 steps): 6 s on 16 vCPUs (AMD EPYC).", "r²SCAN+rVV10 single point with band energies (6 atoms, 60 k-points, bands at 204 k-points): 5 s on 16 vCPUs (AMD EPYC).", "r²SCAN+rVV10 single point with band energies, 2 runs (6 atoms, 60 k-points): 7 s (bands at 60 k-points) and 8 s (bands at 66 k-points) on 4 vCPUs (AMD EPYC).", "Together these used 8.7 vCPU-minutes."]}}